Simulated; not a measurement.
{"formula": "BPO4", "space_group": "I-4", "property": "point defect", "of": {"defect": "interstitial O"}, "method": {"name": "HSE06 supercell at one k-point, with the atoms held where r²SCAN left them after a search in PBEsol, and corrected for its size", "program": "VASP 6.6.1, with our DFT code for the band gap and the permittivities, and pydefect 0.10.1 for the correction", "known_error": "This sort of defect wasn't checked systematically, but donors' levels deeper than 0.1 eV were 0.3 eV from measured ones on average, and anion vacancies' 0.5 eV."}, "notes": ["Charges from +4 to −2 were calculated, in a supercell of 78 atoms whose images lie 9.7 Å apart. There, at one mean-value k-point, away from Γ, VASP relaxed 23 defect structures with PBEsol, and then, with r²SCAN, the best at each charge that the defect held. A relaxation stops, often at its first step in the second functional, once it is predicted to gain under 4 meV more in the first or 8 meV in the second, and that gain is counted. One that runs out of steps may have up to 50 meV left. The size correction (after Kumagai and Oba) uses a static permittivity of 4.6 to 5.1 by axis.", "Each charge's spin was chosen at a k-point that splits degenerate levels, and in PBEsol unless another came close there, so a higher one may be the true one. Only its likeliest places were calculated, so a lower one may have been missed. Only the nearest neighbours are listed, so longer bonds may be left out.", "The remaining notes are on the crystal's structure and ground state.", "The gap in r²SCAN is typically 20 to 30% too narrow, by our tests."], "caution": "Some of these results are doubtful; see the notes after them.", "structure": {"cell": {"a": 4.351, "c": 6.66}, "sites": [["B", "2a", 0, 0, 0], ["P", "2c", 0, 0.5, 0.25], ["O", "8g", 0.1387, 0.2414, 0.1231]], "relaxed_in": "r²SCAN", "starting_structure": "a measured one from the Crystallography Open Database"}, "values": {"host_band_gap_eV": 9.52, "stable_charges": null, "transition_levels": [{"charges": "+2/+1", "above_valence_band_eV": null, "below_conduction_band_eV": null}, {"charges": "+1/0", "above_valence_band_eV": 1.53, "below_conduction_band_eV": 7.98}, {"charges": "0/-1", "above_valence_band_eV": 4.97, "below_conduction_band_eV": 4.55}, {"charges": "-1/-2", "above_valence_band_eV": 6.11, "below_conduction_band_eV": 3.4}]}, "ground_state": {"method": "r²SCAN", "program": "our DFT code", "energy_above_hull_meV_per_atom": 0, "magnetic_order": "none"}, "notes_on_the_results": {"notes": ["VASP then ran HSE06 on five of the defect's structures and on the perfect cell, with the atoms held. Those are the states that were stable in r²SCAN or might become so, and the hybrid hasn't tested any other charge. The valence-band top is the perfect cell's highest level, moved by r²SCAN's step from its k-point to the true top, and the gap of 9.5 eV is HSE06's by our DFT code.", "The study in r²SCAN has these doubts. At a charge of +2, but for the move of the valence-band top to HSE06's, holes are bound hardly more deeply than in the perfect crystal, if at all, and may lie on the host. So that charge isn't counted. Whether a charge more positive than +1 is stable isn't known, since that turns on an energy that this method can't give. The hybrid ran only on its structures, so a level beside a charge of +2 isn't settled here either.", "As the Fermi level rises through the gap, the defect's charge seems to go from +2 to +1, then 0, then −1, then −2. (+2/+1) isn't settled, and came out 0.16 eV above the valence-band top and 9.36 eV below the conduction-band bottom. (+1/0) lies 1.53 eV above the valence-band top and 7.98 eV below the conduction-band bottom. (0/−1) lies 4.97 eV above the valence-band top and 4.55 eV below the conduction-band bottom. (−1/−2) lies 6.11 eV above the valence-band top and 3.40 eV below the conduction-band bottom.", "Counting from the valence-band top, the study from r²SCAN's energies, in the same gap, has (+2/+1) at 0.51 eV; (+1/0) at 1.68 eV; (0/−1) at 4.81 eV; (−1/−2) at 6.14 eV. Not all of that study's levels are settled.", "At a charge of −2, it has 1 P at 1.52 Å. At a charge of −1, with one unpaired electron and 71% of the atoms' spin on one O, it has 1 P at 1.63 Å. At a charge of 0, it has 1 O at 1.45 Å and 1 P at 1.59 Å. At a charge of +1, with one unpaired electron and 88% of the atoms' spin on two O, it has 1 O at 1.34 Å. At a charge of +2, it has 1 O at 1.33 Å.", "At a charge of +1, HSE06 leaves a force of 1.6 eV/Å, net of any in the perfect cell, on an atom, so that state might gain up to some tenths of an eV by relaxing.", "That near the valence-band top, and at so high a charge, (+2/+1) may not lie in the gap at all, given the error of the correction for the cell's size.", "HSE06 often makes so wide a gap too narrow, by a few tenths of an eV or, in the widest, by over 2 eV, so levels may lie further from one edge or both than is given, and one just inside the true gap may be missed."]}, "run_times": {"this_property": ["Our DFT code, r²SCAN single point (6 atoms, 144 k-points): 3 s on 4 vCPUs (AMD EPYC).", "Our DFT code, HSE06 single point with band energies (6 atoms, 75 k-points, bands at 4 k-points): 16 s on 16 vCPUs (AMD EPYC).", "Our DFT code, r²SCAN single point with band energies (6 atoms, 7×7×7 k-mesh, bands at 4 k-points): 8 s on 4 vCPUs (AMD EPYC).", "Our DFT code, r²SCAN DFPT Γ-point phonons, permittivity and Born charges with their ground state (6 atoms, 144 k-points, further k-points of its own for the field's response): 12 s on 4 vCPUs (AMD EPYC).", "pydefect, finite-size charge corrections, 28 runs: 1 to 3 s each on 4 vCPUs (AMD EPYC), summing to 57 s.", "Its runs, timed or not, include those on the perfect crystal, and the semilocal search for the defect's structures."]}}